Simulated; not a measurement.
{"formula": "Sc5Mg2Cu2Ag", "space_group": "P4/mbm", "property": "plasma frequency and Fermi velocity", "method": {"name": "r²SCAN", "program": "The DFT code and BoltzTraP2 26.3.1", "known_error": "In our tests on 28 metals, its plasma frequencies missed the measured ones by 13% in the median and were mostly too high, most of all in the magnets Fe and FeSn, at 1.7 and 2.6 times the measured."}, "notes": ["BoltzTraP2 interpolated the bands from 6246 irreducible k-points. The sums over the Fermi surface are at 300 K, without spin–orbit coupling. The plasma frequency is Drude's, unscreened. All electrons are taken to have one mean free path λ, which isn't calculated. Correlations that make electrons heavier are left out."], "structure": {"cell": {"a": 11.122, "c": 3.391}, "sites": [["Sc", "2c", 0, 0.5, 0.5], ["Sc", "8j", 0.0649, 0.2028, 0.5], ["Mg", "4g", 0.1761, 0.6761, 0], ["Cu", "4g", 0.3712, 0.8712, 0], ["Ag", "2a", 0, 0, 0]], "relaxed_in": "r²SCAN", "starting_structure": "a calculated one from the Alexandria database"}, "values": {"plasma_frequency_eV": 3.03, "rms_fermi_velocity_1e5_m_per_s": 2.81, "resistivity_times_mean_free_path_1e-16_ohm_m2": 16.8, "lowest_plasma_frequency_eV": 2.36, "highest_plasma_frequency_eV": 4.05, "resistivity_times_mean_free_path_along_best_axis_1e-16_ohm_m2": 10.3, "resistivity_times_mean_free_path_along_worst_axis_1e-16_ohm_m2": 24.5}, "ground_state": {"method": "r²SCAN", "program": "dft", "energy_above_hull_meV_per_atom": 52, "magnetic_order": "none"}, "notes_on_the_results": {"notes": ["The plasma frequency is 2.36 eV in the ab plane and 4.05 along c, with a root mean square of 3.03. On their own k-mesh, these sums have 0.93 states per eV and atom at the Fermi level.", "The resistivity times λ is 24.5 × 10⁻¹⁶ Ω m² in the ab plane and 10.3 along c, with a harmonic mean of 16.8."]}, "run_times": {"this_property": ["r²SCAN single point with band energies, 23 runs (20 atoms, 108 k-points): from 18 s (bands at 30 k-points) to 2.5 min (bands at 320 k-points) on 16 vCPUs, summing to 31 min.", "BoltzTraP2, band interpolation and Boltzmann transport, 6 runs (20 atoms, 14 bands): from 2 s (30 irreducible k-points) to 45 s (2,340 irreducible k-points) on 4 vCPUs (AMD EPYC), summing to 65 s.", "BoltzTraP2, band interpolation and Boltzmann transport (20 atoms, 14 bands, 6,246 irreducible k-points): 3.8 min on 32 vCPUs (AMD EPYC).", "Together these used 10 vCPU-hours."]}}